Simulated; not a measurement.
{"formula": "Fr2ZrW3O12", "space_group": "C2", "property": "point defect", "of": {"defect": "W on Zr's site"}, "method": {"name": "HSE06 supercell at one k-point, with the atoms held where r²SCAN left them after a search in PBEsol, and corrected for its size", "program": "VASP 6.6.1, with our DFT code for the band gap and the permittivities, and pydefect 0.10.1 for the correction", "known_error": "This sort of defect wasn't checked systematically, but donors' levels deeper than 0.1 eV were 0.3 eV from measured ones on average, and anion vacancies' 0.5 eV."}, "notes": ["Charges from +2 to 0 were calculated, in a supercell of 72 atoms whose images lie 10.5 Å apart. There, at one mean-value k-point, away from Γ, VASP relaxed nine defect structures with PBEsol, and then, with r²SCAN, the best at each charge that the defect held. A relaxation stops, often at its first step in the second functional, once it is predicted to gain under 4 meV more in the first or 8 meV in the second, and that gain is counted. One that runs out of steps may have up to 50 meV left. The size correction (after Kumagai and Oba) uses a static permittivity of 19 to 26 by axis.", "Where W has a partly filled d or f shell, its levels are less sure, since its structures and spins come from semilocal functionals, and a hybrid too can misplace such a shell.", "Each charge's spin was chosen at a k-point that splits degenerate levels, and in PBEsol unless another came close there, so a higher one may be the true one. Only the nearest neighbours are listed, so longer bonds may be left out.", "In such a compound of W, HSE06's gap may be too wide as well as too narrow, and the levels' depths err with it.", "The remaining notes are on the crystal's structure and ground state.", "Nearly all the compounds of Fr from which the hull is built are copies of like elements' compounds, so a missing competing phase is likelier than usual.", "In a wide-gap oxide of Ti, V, Nb, Ta, Mo or W, the gap in r²SCAN is typically 0 to 15% below the measured edge of absorption, by our tests."], "caution": "Some of these results are doubtful; see the notes after them.", "structure": {"cell": {"a": 12.809, "b": 7.478, "c": 7.409, "beta": 124.93}, "sites": [["Fr", "4c", 0.1274, 0, 0.3775], ["Zr", "2a", 0, 0.5262, 0], ["W", "2b", 0, 0.4798, 0.5], ["W", "4c", 0.247, 0.735, 0.9796], ["O", "4c", 0.0617, 0.5257, 0.3288], ["O", "4c", 0.1214, 0.3238, 0.689], ["O", "4c", 0.1275, 0.6922, 0.6924], ["O", "4c", 0.1316, 0.3288, 0.0577], ["O", "4c", 0.1354, 0.718, 0.0659], ["O", "4c", 0.1901, 0.0125, 0.9399]], "relaxed_in": "r²SCAN", "starting_structure": "a guess, made by putting other elements into another crystal's structure, with its cell estimated from like compounds, by learned potentials and a fit to DFT's volumes"}, "values": {"host_band_gap_eV": 4.39, "stable_charges": null, "transition_levels": [{"charges": "+2/+1", "above_valence_band_eV": null, "below_conduction_band_eV": null}, {"charges": "+1/0", "above_valence_band_eV": null, "below_conduction_band_eV": null}]}, "ground_state": {"method": "r²SCAN", "program": "our DFT code", "energy_above_hull_meV_per_atom": 0, "magnetic_order": "none"}, "notes_on_the_results": {"notes": ["VASP then ran HSE06 on two of the defect's structures and on the perfect cell, with the atoms held. Those are the states that were stable in r²SCAN or might become so, with any other spin that lay lowest in PBEsol but that neither of the two could hold, and the hybrid hasn't tested any other charge. The valence-band top is the perfect cell's highest level, moved by r²SCAN's step from its k-point to the true top, and the gap of 4.4 eV is HSE06's by our DFT code. These values leave out spin–orbit coupling, which narrows the ground state's gap by 0.05 eV.", "The study in r²SCAN has these doubts. An electron traps itself beside it by 0.58 eV, and in the perfect crystal by 0.53 eV, so the defect hardly binds it, and the energy and levels at a charge of +1 aren't counted. The hybrid ran only on its structures, so a level beside a charge of +1 isn't settled here either.", "As the Fermi level rises through the gap, the defect's charge seems to go from +2 to +1, then 0. (+2/+1) isn't settled, and came out 3.88 eV above the valence-band top and 0.51 eV below the conduction-band bottom. (+1/0) isn't settled: at a charge of 0, a further electron may well be held like the one before it, but this method can't show by how much. It isn't known whether the defect can turn negative.", "Counting from the valence-band top, the study from r²SCAN's energies, in the same gap, has (+2/+1) at 3.80 eV; (+1/0) not settled. That study's energy at a charge of +1 isn't plain r²SCAN's, whose self-interaction tends to spread a carrier. The trapped electron's energy is taken from its orbital, as calculated in the same structure without that carrier. Not all of that study's levels are settled.", "At a charge of +2, it has 6 O at 1.90 to 1.95 Å, where Zr had 6 O at 2.09 Å. At a charge of +1, with one unpaired electron and 56% of the atoms' spin on one W, it has 6 O at 1.88 to 1.97 Å, where Zr had 6 O at 2.09 Å.", "With self-interaction taken out, the study in r²SCAN traps an electron 0.58 eV from the conduction-band bottom, at a charge of +1. Methods can differ by half an eV or more on such a carrier, even on one structure."]}, "run_times": {"this_property": ["Our DFT code, r²SCAN single point (18 atoms, 3×3×3 k-mesh): 34 s on 4 vCPUs (Intel Xeon).", "Our DFT code, HSE06 single point with band energies (18 atoms, 16 k-points, bands at 2 k-points): 1.7 min on 16 vCPUs (Intel Xeon).", "Our DFT code, r²SCAN single point with band energies (18 atoms, 4×4×4 k-mesh, bands at 4 k-points): 93 s on 4 vCPUs (Intel Xeon).", "Our DFT code, r²SCAN DFPT Γ-point phonons, permittivity and Born charges with their ground state (18 atoms, 3×3×3 k-mesh, 4×4×4 k-mesh for the field's response in a reduced basis): 8.2 min on 16 vCPUs (AMD EPYC).", "pydefect, finite-size charge corrections, 16 runs: 2 to 5 s each on 4 vCPUs (AMD EPYC), summing to 44 s.", "Its runs, timed or not, include those on the perfect crystal, and the semilocal search for the defect's structures."]}}